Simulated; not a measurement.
{"formula": "BaFeCoP2", "space_group": "I-4m2", "property": "relaxed structure and formation energy", "method": {"name": "r²SCAN", "program": "dft", "known_error": "On magnetic metals in our tests, it missed measured formation enthalpies by 0.08 eV per atom and volumes by 2% on average. Its competing phases and elements may have used any of our builds. Put on one zero, their energies agreed within 0.13 meV per atom in nine of ten, but about one magnetic run in fifty ended in another state."}, "notes": ["A learned potential took the relaxation's first steps, and DFT finished it. No distortion of lower symmetry was looked for, except any that an order of spins or orbitals brings, so the crystal may be unstable against one.", "The hull is built from a list of measured and predicted phases of these elements, in the same method. Most of those were relaxed by a learned potential and then loosely by DFT, which in a few left the potential's cell as it was.", "In our tests the cohesive energies of 22 transition metals missed by 0.4 eV per atom on average, and a compound carries its elements' errors in proportion.", "The states at the Fermi level are averaged over about 0.1 eV.", "Our list of phases has no other structure of this formula, so none was compared.", "r²SCAN puts the magnetic metals Cr, Fe and Co too low in energy beside many of their compounds, so one that has been made can seem unstable, most of all where that element is among its competing phases. In our tests, the formation energies of CoSb, Co₂P, Zr₂Co, HfCo₂, FeGe, FeSi and Cr₃Si lay about 0.1 to 0.2 eV per atom above measured ones, but those of Pt's alloys with Cr or Fe (CrPt₃, FePt, FePt₃ and Fe₃Pt) lay about as far below.", "r²SCAN can give a metal moments that are too large, or that the real one lacks, and can choose the wrong order."], "caution": "Some of these results are doubtful; see the notes after them.", "values": {"formation_energy_eV_per_atom": -0.818, "energy_above_hull_meV_per_atom": 18, "cohesive_energy_eV_per_atom": 4.46, "band_gap_eV": 0.0, "states_at_fermi_level_per_eV_per_atom": 0.49, "unenhanced_sommerfeld_coefficient_mJ_per_K2_per_mol_of_atoms": 1.15, "density_g_per_cm3": 5.68, "volume_Å3_per_atom": 18.35, "magnetic_order": "antiferromagnetic", "kind_of_order_is_decided_in_this_method": false, "net_moment_μB_per_formula_unit": 0.0, "dimensions_of_bonding": 3, "is_polar": false, "nearest_neighbours_Å": {"Co–P": 2.23, "Fe–P": 2.23, "Ba–P": 3.35}, "neighbours": {"Ba": "8 P at 3.35 Å [BaP₈ cube]", "Fe": "4 P at 2.23 Å and 4 Co at 2.71 Å [FeP₄ tetrahedron, angles 105 to 118°]", "Co": "4 P at 2.23 Å and 4 Fe at 2.71 Å [CoP₄ tetrahedron, angles 105 to 118°]", "P": "2 Fe at 2.23 Å, 2 Co at 2.23 Å and 4 Ba at 3.35 Å"}, "shortest_distances_of_other_pairs_Å": {"Ba–Fe": 3.66, "Ba–Co": 3.66, "Ba–Ba": 3.83, "Fe–Fe": 3.83, "Co–Co": 3.83}, "lowest_mixture_of_other_formulas": [{"formula": "BaCo2P2", "space_group": "I4/mmm", "share_of_atoms": 0.5, "formation_energy_eV_per_atom": -0.859, "structure_is_by_analogy": true}, {"formula": "BaFe2P2", "space_group": "I4/mmm", "share_of_atoms": 0.5, "formation_energy_eV_per_atom": -0.812, "structure_is_from": "the Materials Project"}], "energy_above_that_mixture_meV_per_atom": 18}, "structure": {"cell": {"a": 3.835, "c": 12.481}, "sites": [["Ba", "2a", 0, 0, 0], ["Fe", "2c", 0, 0.5, 0.25], ["Co", "2d", 0, 0.5, 0.75], ["P", "4e", 0, 0, 0.3417]], "relaxed_in": "r²SCAN", "before_relaxation": {"source": "a calculated one from the Open Quantum Materials Database", "space_group": "I-4m2", "cell": {"a": 3.769, "c": 12.536}, "sites": [["Ba", "2a", 0, 0, 0], ["Fe", "2c", 0, 0.5, 0.25], ["Co", "2d", 0, 0.5, 0.75], ["P", "4e", 0, 0, 0.3413]]}}, "notes_on_the_results": {"notes": ["Through its 8 P, Ba shares faces with 4 Ba, edges with 4 Ba, 4 Fe and 4 Co, and corners with 8 Fe and 8 Co. Through its 4 P, Fe shares edges with 4 Ba and 4 Co, and corners with 8 Ba and 4 Fe (Fe–P–Fe 118°). Through its 4 P, Co shares edges with 4 Ba and 4 Fe, and corners with 8 Ba and 4 Co (Co–P–Co 118°).", "The formation energy is relative to bcc Ba, ferromagnetic bcc Fe, ferromagnetic fcc Co (lower in r²SCAN than its usual form) and black P (measured enthalpies usually start from red P or else from white P, which lies higher).", "The relaxed crystal is itself among the listed phases, one from OQMD.", "The magnetic order is undecided, since the lowest states are too close to rank with confidence."]}, "run_times": {"relaxation_and_ground_state": ["The learned potential PET-OMat, first guess at the structure, which DFT may not use (5 atoms): 8 s on 4 vCPUs (Intel Xeon).", "r²SCAN single point, 12 runs: from 7 s (5 atoms, 400 k-points, light settings) to 36 s (10 atoms, 200 k-points, spin-polarised, light settings) on 4 vCPUs (AMD EPYC), summing to 3.5 min.", "r²SCAN single point, 4 runs (10 atoms, spin-polarised): from 15 s to 30 s (both of those: 288 k-points, light settings) on 16 vCPUs (AMD EPYC), summing to 88 s.", "r²SCAN relaxation, 5 runs (5 atoms, 400 k-points): from 10 s (5 steps) to 33 s (spin-polarised, 8 steps) on 4 vCPUs (AMD EPYC), summing to 2.1 min.", "r²SCAN relaxation, 5 runs (10 atoms, spin-polarised): from 18 s (196 k-points, 8 steps) to 42 s (225 k-points, 7 steps) on 16 vCPUs (AMD EPYC), summing to 2.1 min.", "r²SCAN single point, 7 runs (5 atoms, spin-polarised): from 18 s (100 k-points) to 2.3 min (576 k-points, light settings) on 4 vCPUs (AMD EPYC), summing to 10 min.", "r²SCAN single point with band energies (10 atoms, 504 k-points, bands at 211 k-points, spin-polarised): 46 s on 16 vCPUs (AMD EPYC).", "Together these used 2.2 vCPU-hours."]}}